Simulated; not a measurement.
{"fragment": "CHCH(CH)O", "formula": "C3H3O", "face": "Ir(211)", "about": "Part of a network of reactions for the thermal atomic layer deposition of Ir on itself. The slab was cut from the crystal at rev-vdW-DF2's lattice (a = 3.859 Å), and is 8.5 Å thick, with its lowest 50% of atoms held. It has (111) terraces three atoms wide, between (100) steps. In rev-vdW-DF2's tests of this slab with Cl, CO and an adatom, a finer k-mesh than the energies' moved an energy of adsorption by up to 0.008 eV (0.4%), a wider cell (where the site was the same) by 0.009 eV (0.5%), and more held layers by 0.02 eV (1.2%), where the percentages are of those energies' mean size.", "method": "Plane-wave PAW DFT. rev-vdW-DF2 made the structures and vibrations, from starts that learned potentials proposed, and r²SCAN+rVV10, optB88-vdW and RPBE are single points on those structures. optB88-vdW is close kin to rev-vdW-DF2, so their agreement shows little, and RPBE has no dispersion, so it binds large fragments too weakly. A star marks what is adsorbed. Each fragment is alone in its cell on a clean face, where a film that grows is crowded and rough. Energies are electronic, with no zero-point energy unless they say so. The slab is Ir72, with its lowest 36 atoms held, in a cell of 1.09 nm² by 25 Å, with a dipole correction. Its k-mesh is 2×2 shifted for structures and 3×3 shifted for energies, which are extrapolated from a Gaussian smearing of 0.2 eV. Each energy had a search for lower electronic states. rev-vdW-DF2's also tested for a magnet, and the other methods have spin only where it found one. Free molecules and solids were relaxed in rev-vdW-DF2 too, in cells and meshes of their own, and each method has one cutoff for them and the slab. Atoms count as bonded within 1.22 times the sum of their covalent radii plus 0.1 Å, and hollows of different stacking aren't told apart. Wavenumbers are with the slab held still, so by the reduced mass the stretch of a bond to one of its atoms is too low, by up to about half where that atom is much the lighter.", "search": "The learned potential PET-MAD relaxed 112 starts, which were made by docking it at random sites. It then tried 64 changes to the lowest. Another learned potential relaxed 144 more starts. DFT relaxed 3 of the proposed structures.", "known_errors": ["Against 9 binding energies of H, O and small molecules on Ru, Rh and Ir, derived from measurements, the mean absolute error was 0.33 eV (29% of the mean size) in rev-vdW-DF2, 0.49 (43%) in r²SCAN+rVV10, 0.33 (29%) in optB88-vdW and 0.29 (25%) in RPBE. In rev-vdW-DF2, all of them were too strong. RPBE's error is mostly that of NH₃ and two alkanes, which it binds too weakly or not at all. In rev-vdW-DF2, 7 differences between them of over 0.2 eV (0.61 on average) were 25% off, and 100% had the right sign. So rev-vdW-DF2 missed our pass mark (0.2 eV and 25%, with differences under 50% off and 85% right in sign). Trends between faces are barely tested. No measured case had a halogen, a precursor or a large ligand, or was on Mo or a compound.", "A random 75 early fragments were searched again, about three times as hard and from another seed. In rev-vdW-DF2 that found a state over 0.1 eV lower (3% of a mean formation energy) in 6 of them, by at most 0.8 eV. The larger ones among them had had about 50 to 65 starts on PET-MAD, where later ones have 112."], "first_starts_that_became_something_else_on_PET-MAD": {"CHCHCHO*": 13, "cyclo[CH(O)CHCH]*": 6, "CHCH(C)O* + H*": 6, "CHC(CH)O* + H*": 5, "others": 18}, "formation_energy_eV": {"reaction": "3 CH4(g) + H2O(g) → CHCH(CH)O* + 5.5 H2(g)", "rev-vdW-DF2": 2.76, "r²SCAN+rVV10": 2.88, "optB88-vdW": 2.85, "RPBE": 4.47, "range": "1.71 eV, 53% of their mean size (0.12 eV without RPBE)", "signs": "agree"}, "in_rev-vdW-DF2": {"bonded": "C to 2 Ir (×2); O to 1 Ir", "bonds_to_the_slab_Å": {"C1–Ir(s)": [2.06, 2.09], "C5–Ir(s)": [2.06, 2.09], "O7–Ir(s)": [2.01]}, "own_bonds_Å": {"C1–H2": 1.1, "C1–C3": 1.52, "C3–H4": 1.11, "C3–C5": 1.52, "C5–H6": 1.1, "C3–O7": 1.43}, "bader_charge_e": -0.73, "bader_charges_e": {"C1": -0.24, "H2": 0.04, "C3": 0.51, "H4": 0.04, "C5": -0.24, "H6": 0.04, "O7": -0.87}, "work_function_eV": {"clean": 5.53, "with_it": 5.33}, "d_band_centre_of_the_bonded_atoms_when_clean_eV": -2.1, "largest_move_of_a_slab_atom_Å": 0.09, "wavenumbers_cm-1": "180 295 318 414 452 460 594 608 694 838 846 872 879 1048 1092 1190 1218 1252 2865 2961 2961", "poses_and_their_eV_above_it_on_the_structures_mesh": [["C to 2 Ir (×2); O to 1 Ir", 0.0], ["C to 2 Ir (×2); O to 1 Ir", 0.3], ["C to 2 Ir (×2); O to 2 Ir", 0.36]], "structure_Å": "C1 0.00 0.00 0.78; H2 0.89 -0.32 1.34; C3 -0.64 1.23 1.40; H4 -0.77 1.07 2.49; C5 -1.97 1.61 0.78; H6 -2.46 2.42 1.34; O7 0.26 2.33 1.27; Ir(s) 0.35 0.26 -1.26; Ir(s) -1.13 -1.54 -0.01; Ir(s) -1.79 2.01 -1.26; Ir(s) -3.25 0.20 -0.01; Ir(s) 0.68 2.85 -0.63"}, "run_times": ["a search for a fragment's poses with the learned potential PET-MAD (79 atoms): 521 s on 16 vCPUs (AMD EPYC).", "relaxations with a learned potential, and not DFT (79 atoms): 35 s on one shared H100.", "rev-vdW-DF2 relaxation of a slab, 4 runs (72 to 79 atoms): 37 to 101 s each on 16 vCPUs (AMD EPYC, Intel Xeon).", "rev-vdW-DF2 single point on a slab, with a search for lower electronic states, 3 runs (72 to 79 atoms): 23 to 432 s each on 16 vCPUs (AMD EPYC).", "r²SCAN+rVV10 single point on a slab, with a search for lower electronic states, 2 runs (72 to 79 atoms): 120 to 204 s each on 16 vCPUs (AMD EPYC).", "optB88-vdW single point on a slab, with a search for lower electronic states, 2 runs (72 to 79 atoms): 48 to 188 s each on 16 vCPUs (AMD EPYC, Intel Xeon).", "RPBE single point on a slab, with a search for lower electronic states, 2 runs (72 to 79 atoms): 37 to 104 s each on 16 vCPUs (AMD EPYC).", "rev-vdW-DF2 force constants of an adsorbate by finite differences in the DFT code, 2 runs (79 atoms): 312 to 424 s each on 16 vCPUs (AMD EPYC)."]}